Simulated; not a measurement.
{"formula": "V2PdC", "space_group": "R-3m", "property": "relaxed structure and formation energy", "method": {"name": "r²SCAN", "program": "dft", "known_error": "On alloys and other crystals with few anions or none in our tests, it missed measured formation enthalpies by 0.05 eV per atom and volumes by 1.5% on average. Its competing phases and elements may have used one too. Put on one zero, their energies agreed within 0.13 meV per atom in nine of ten, but about one magnetic run in fifty ended in another state."}, "notes": ["A learned potential took the relaxation's first steps, and DFT finished it. No distortion of lower symmetry was looked for, except any that an order of spins or orbitals brings, so the crystal may be unstable against one.", "The hull is built from a list of measured and predicted phases of these elements, in the same method. Most of those were relaxed by a learned potential and then loosely by DFT, which in a few left the potential's cell as it was.", "In our tests the cohesive energies of 22 transition metals missed by 0.4 eV per atom on average, and a compound carries its elements' errors in proportion.", "The states at the Fermi level are averaged over about 0.1 eV.", "Our list of phases has no other structure of this formula, so none was compared."], "structure": {"cell": {"a": 2.878, "c": 19.679}, "sites": [["V", "6c", 0, 0, 0.2226], ["Pd", "3a", 0, 0, 0], ["C", "3b", 0, 0, 0.5]], "relaxed_in": "r²SCAN", "before_relaxation": {"source": "a calculated one from the Alexandria database", "space_group": "R-3m", "cell": {"a": 2.903, "c": 19.778}, "sites": [["V", "6c", 0, 0, 0.2226], ["Pd", "3a", 0, 0, 0], ["C", "3b", 0, 0, 0.5]]}}, "values": {"formation_energy_eV_per_atom": -0.478, "energy_above_hull_meV_per_atom": 28, "cohesive_energy_eV_per_atom": 5.74, "band_gap_eV": 0.0, "states_at_fermi_level_per_eV_per_atom": 0.68, "unenhanced_sommerfeld_coefficient_mJ_per_K2_per_mol_of_atoms": 1.61, "density_g_per_cm3": 7.78, "volume_Å3_per_atom": 11.76, "magnetic_order": "none", "dimensions_of_bonding": 3, "is_polar": false, "nearest_neighbours_Å": {"V–C": 1.99, "V–Pd": 2.74}, "neighbours": {"V": "3 C at 1.99 Å, 3 Pd at 2.74 Å and 9 V (3 at 2.76 and 6 at 2.88 Å)", "Pd": "6 V at 2.74 Å and 6 Pd at 2.88 Å [cuboctahedron]", "C": "6 V at 1.99 Å [CV₆ octahedron]"}, "lowest_mixture_of_other_formulas": [{"formula": "VPd2", "space_group": "Immm", "share_of_atoms": 0.375, "formation_energy_eV_per_atom": -0.314, "structure_is_from": "the Materials Project"}, {"formula": "V6C5", "space_group": "P3_112", "share_of_atoms": 0.344, "formation_energy_eV_per_atom": -0.662, "structure_is_from": "the Materials Project"}, {"formula": "V2C", "space_group": "Pnma", "share_of_atoms": 0.281, "formation_energy_eV_per_atom": -0.572, "structure_is_by_analogy": true}], "energy_above_that_mixture_meV_per_atom": 28}, "notes_on_the_results": {"notes": ["Through its 3 C, V shares edges with 3 V, and corners with 9 V (V–C–V 92 to 180°). That count leaves out Pd.", "The formation energy is relative to bcc V, fcc Pd (ferromagnetic in r²SCAN, unlike the real metal; the moments lower that metal by about 10 meV per Pd atom) and graphite.", "The V₂C in the mixture lies 9 meV per atom below a measured form, which is in space group Pbcn (COD 1533881).", "No lower state came from starting with parallel or opposed spins."]}, "run_times": {"relaxation_and_ground_state": ["The learned potential PET-OMat, first guess at the structure, which DFT may not use (4 atoms): 7 s on 4 vCPUs (Intel Xeon).", "r²SCAN single point, 11 runs: from 7 s (4 atoms, 256 k-points, spin-polarised) to 23 s (8 atoms, 392 k-points, spin-polarised, light settings) on 4 vCPUs (AMD EPYC), summing to 2.1 min.", "r²SCAN relaxation (4 atoms, 1,024 k-points, 5 steps): 12 s on 4 vCPUs (AMD EPYC).", "r²SCAN relaxation (4 atoms, 5,488 k-points, 5 steps): 12 s on 16 vCPUs (AMD EPYC).", "r²SCAN single point with band energies (4 atoms, 968 k-points, bands at 525 k-points): 12 s on 4 vCPUs (AMD EPYC).", "Together these used 14 vCPU-minutes."]}}